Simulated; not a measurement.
{"formula": "FeN2", "space_group": "Pnnm", "property": "band gap", "method": {"name": "HSE06, without phonons or spin–orbit coupling", "program": "dft", "known_error": "In our tests HSE06 left no gap in two magnets that are measured to have one of about 1 eV or more."}, "notes": ["The calculation keeps the crystal's symmetry, so it could miss a gap that needs orbitals or charges to order, or atoms to pair.", "The remaining notes are on the crystal's structure and ground state.", "A non-collinear magnetic order, of which none was calculated, may be lower.", "r²SCAN can give a metal moments that are too large, or that the real one lacks, and can choose the wrong order."], "values": {"band_gap_eV": 0.0}, "structure": {"cell": {"a": 3.749, "b": 4.604, "c": 2.798}, "sites": [["Fe", "2a", 0, 0, 0], ["N", "4g", 0.1386, 0.4101, 0]], "relaxed_in": "r²SCAN", "starting_structure": "a calculated one from the Open Quantum Materials Database"}, "ground_state": {"method": "r²SCAN", "program": "dft", "energy_above_hull_meV_per_atom": 269, "band_gap_eV": 0.0, "magnetic_order": "ferromagnetic"}, "notes_on_the_results": {"notes": ["Neither spin has a gap at the Fermi level in HSE06."]}, "run_times": {"this_property": ["HSE06 single point with band energies, 2 runs (6 atoms, 350 k-points, bands at 12 k-points, spin-polarised): 2.1 to 2.5 min each on 16 vCPUs (AMD EPYC).", "PBEsol+U single point, 6 runs (6 atoms, 54 k-points, spin-polarised): 4 to 6 s each on 4 vCPUs (AMD EPYC), summing to 30 s.", "PBEsol+U search for the lowest filling of the orbitals (6 atoms, 54 k-points, spin-polarised, light settings): 5 s on 4 vCPUs (AMD EPYC).", "Together these used 75 vCPU-minutes."]}}